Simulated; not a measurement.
{"formula": "Zr5Sb", "space_group": "Cmmm", "property": "Mössbauer parameters", "of": {"nucleus": "121Sb"}, "method": {"name": "r²SCAN", "program": "dft", "known_error": "In our tests its isomer shifts missed 16 measured ones by 0.5 mm/s on average, and its quadrupole couplings missed 83 measured ones of various elements, three of them Sb's, by 10% in the median."}, "notes": ["The parameters are for atoms at rest. Velocities are for the γ ray of 37.13 keV. The coupling is eQVzz, for the ground level's tabulated quadrupole moment Q of −543 mb (Stone, IAEA, INDC(NDS)-0833, 2021).", "The isomer shift is against InSb, from the density at the nucleus by a straight line that is fitted to the measured shifts of 16 sites. In our tests that line put InSb itself at +0.47 mm/s, and not at zero. How well it ranks similar crystals hasn't been tested.", "Spin–orbit coupling is left out, which can move the gradients at and beside Sb. In our tests it moved some heavy elements' by next to nothing, and Bi's in Bi₂Se₃ by over half."], "values": {"sites": {"Sb": {"isomer_shift_mm_per_s": 2.52, "quadrupole_coupling_mm_per_s": 0.46, "Vzz_1e21_V_per_m2": -1.04, "asymmetry": 0.53, "Vzz_axis": "along a"}}}, "structure": {"cell": {"a": 4.384, "b": 14.3, "c": 4.337}, "sites": [["Zr", "2a", 0, 0, 0], ["Zr", "4i", 0, 0.3318, 0], ["Zr", "4j", 0, 0.1674, 0.5], ["Sb", "2c", 0.5, 0, 0.5]], "relaxed_in": "r²SCAN", "starting_structure": "a calculated one from the Alexandria database"}, "ground_state": {"method": "r²SCAN", "program": "dft", "energy_above_hull_meV_per_atom": 90, "magnetic_order": "none"}, "notes_on_the_results": {"notes": ["By Löwdin's projections, Sb's valence shell holds 1.49 s and 3.79 p electrons, of which the p orbital along the axis of Vzz holds 1.26 electrons, and the two across it 1.26 each on average. These counts move charge from anions to cations, so they compare only between sites with like neighbours, and to about 0.03 electron. In our tests an imbalance of under 0.2 electron followed the gradient poorly. In a few test crystals an s electron was worth about −19 mm/s of shift, and a p electron +1."]}, "run_times": {"this_property": ["r²SCAN single point with electric field gradients (6 atoms, 2,940 k-points): 22 s on 16 vCPUs (Intel Xeon).", "r²SCAN single point with electric field gradients (6 atoms, 1,350 k-points): 35 s on 4 vCPUs (Intel Xeon).", "r²SCAN single point (6 atoms, 672 k-points): 39 s on 4 vCPUs (Intel Xeon).", "Together these used 11 vCPU-minutes."]}}